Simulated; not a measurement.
{"formula": "LaRh2Sn2", "space_group": "P4/nmm", "property": "electric field gradients and quadrupole couplings", "method": {"name": "r²SCAN", "program": "dft", "known_error": "In our tests on 74 crystals, 83 quadrupole couplings of various elements lay typically 10% from the measured ones, and within 25% four times in five, though small ones can be far off."}, "notes": ["The gradients are for atoms at rest. Vzz is the tensor's principal value of largest size. A coupling is the size of eQVzz/h, for the isotope's tabulated quadrupole moment Q (Stone, IAEA, INDC(NDS)-0833, 2021). A site's number counts its element's sites in the structure's order.", "Spin–orbit coupling is left out, which can move the gradients at and beside Sn. In our tests it moved some heavy elements' by next to nothing, and Bi's in Bi₂Se₃ by over half."], "values": {"sites": {"La": {"Vzz_1e21_V_per_m2": 4.66, "asymmetry": 0.0, "Vzz_axis": "along c", "isotope": "139La", "quadrupole_coupling_size_MHz": 23.2, "highest_NQR_line_MHz": 4.98}, "Rh1": {"Vzz_1e21_V_per_m2": null}, "Rh2": {"Vzz_1e21_V_per_m2": -1.48, "asymmetry": 0.0}, "Sn1": {"Vzz_1e21_V_per_m2": -9.85, "asymmetry": 0.0}, "Sn2": {"Vzz_1e21_V_per_m2": -6.83, "asymmetry": 0.0}}}, "structure": {"origin_choice": 2, "cell": {"a": 4.511, "c": 10.726}, "sites": [["La", "2c", 0.25, 0.25, 0.2497], ["Rh", "2a", 0.75, 0.25, 0], ["Rh", "2c", 0.25, 0.25, 0.6313], ["Sn", "2b", 0.75, 0.25, 0.5], ["Sn", "2c", 0.25, 0.25, 0.8727]], "relaxed_in": "r²SCAN", "starting_structure": "a calculated one from the Open Quantum Materials Database"}, "ground_state": {"method": "r²SCAN", "program": "dft", "energy_above_hull_meV_per_atom": 0, "magnetic_order": "none"}, "notes_on_the_results": {"notes": ["In 10²¹ V/m², Vzz comes out as +0.03 (asymmetry 0.00) at Rh1. That isn't given as a value, since it changes much with the k-points.", "At Rh2, Sn1 and Sn2, a coarser mesh of k-points may change the gradient by up to a quarter, or by 0.04 × 10²¹ V/m² where it is small."]}, "run_times": {"this_property": ["r²SCAN single point with electric field gradients (10 atoms, 1,800 k-points): 20 s on 16 vCPUs (AMD EPYC).", "r²SCAN single point with electric field gradients (10 atoms, 800 k-points): 38 s on 4 vCPUs (AMD EPYC).", "Together these used 7.9 vCPU-minutes."]}}